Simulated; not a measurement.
{"material": "Ca6Ag16N", "space_group": "Im-3m (229)", "method": "Plane-wave PAW DFT in our DFT code, on a perfect, fully ordered crystal, which may really be disordered, or stable only at another pressure or temperature. The main method, r²SCAN, relaxed it at 0 K within its space group, and searched its primitive cell for a lower electronic or magnetic state. Its Fermi surface is in r²SCAN, PBEsol, LAK (the meta-GGA of Lebeda, Aschebrock and Kümmel), HSE06 and r²SCAN with spin–orbit coupling, all from that structure and any moments, with no further search. Spin–orbit coupling is left out unless it's named. The interpolated bands were cut into sheets at a row of energies, for a thermal mean at 295 K, and Chambers's formula was summed over the electrons' semiclassical orbits on them, without magnetic breakdown. Except in any section on phonons, the scattering isn't calculated. Every state is assumed to have either the same mean free path λ or the same relaxation time, whose size then cancels from the weak-field Hall coefficient. In r²SCAN, PBEsol, LAK, HSE06 and r²SCAN with spin–orbit coupling the sheets are the program's coarser ones, since the run with the usual ones failed. The Hall tensors for assumed scattering in r²SCAN, PBEsol, LAK and HSE06, at 295 K, and any bands' parts of them, come instead from further runs, in which our own code summed the weak-field limit of Chambers's formula over the sheets' triangles, with no orbits. Those sheets were cut at the usual accuracy. In LAK that sum took a denser row of energies, since its terms change sharply with energy.", "definitions": "The Hall tensor R is that of E = (R B) × J, and is negative for electrons. Its mean is a third of its trace. The Hall density is 1/|eR|, from that mean, and counts the carriers only for a single round pocket. ρλ is the resistivity times an equal path, and its mean is that of the mean conductivity. The Hall mobility is the size of the mean R over the mean resistivity, so in an anisotropic metal it mixes directions. It's left out where the anisotropy is extreme, or puts it above the mobility for every choice of axes. The ballistic conductance is per area of the named plane. x lies along a, y in the plane of a and b, and z at right angles to both.", "tests": "Our tests, as shares of a Hall tensor's largest component (or of 0.5e-10 m³/C, if that is more), for assumed scattering: in the main method, finer meshes and sheets moved about 4,000 metals' tensors at 0 K by a median 0.3%, about one in 100 by over 10%, and the worst by 56%. Our own sum over the triangles stands in for the orbits where the usual sheets failed, where ρλ differs over tenfold between directions, or where the tensors at 0 and 295 K lie very far apart. In PBEsol, VASP with BoltzTraP2 repeated 131 cells of up to 8 atoms within a median 2.5% for equal paths and 5% for equal times, though a tenth were over about 20% off, and the worst 73%. The finer settings moved the mean transverse magnetoresistance at 100 T nm by a median 0.3% of itself and up to 20%, where it's over 0.001%. HSE06's k-mesh is twice as coarse as the others', and neither it nor the phonons' meshes were tested.", "lab_check": "Our Hall coefficients missed their lab check, which was fixed beforehand for equal paths. In 15 nonmagnetic compounds at room temperature, two of them silicides and none an aluminide, the main method's differed from the measured ones by a median 59%, with one sign wrong, and 5 of 14 elements' signs were wrong too. For equal times the compounds' differed by 57%, with no sign wrong. With the phonons' own scattering they differed by 39%, with no sign wrong, in the 14 that gave a value. Most of the measurements are of films or were read off figures, and three doubtful ones were left out. Other studies of three of our worst misses, which we looked for only afterwards, differ from those used by up to tenfold and lie nearer to ours, so these figures may overstate our errors up to twofold.", "doubts": ["Some of these results are doubtful; see the notes after them."], "with_the_phonons'_scattering": "Its phonons weren't calculated, so its stability is unchecked too.", "Hall_coefficient_at_295_K_for_assumed_scattering_1e-10_m3_C": {"r²SCAN": {"equal_mean_free_paths": 10.3, "equal_relaxation_times": -1.5}, "PBEsol": {"equal_mean_free_paths": 10.2, "equal_relaxation_times": -2.55}, "LAK": {"equal_mean_free_paths": 8.37, "equal_relaxation_times": -0.269}, "HSE06": {"equal_mean_free_paths": 13.5, "equal_relaxation_times": 1.17}, "r²SCAN with spin–orbit coupling": {"equal_mean_free_paths": 11.9, "equal_relaxation_times": -0.338}}, "its_mean_for_equal_paths": {"sign": "All 5 methods with a value have it positive, though they share that assumption.", "range_across_methods_1e-10_m3_C": 5.13, "as_percent_of_their_mean_size": 47.0, "equal_times_give_the_opposite_sign_in": ["r²SCAN", "PBEsol", "LAK", "r²SCAN with spin–orbit coupling"]}, "from_that_mean": {"HSE06": {"sign": "as of holes", "Hall_density_1e22_per_cm3": 0.462, "Hall_density_per_atom": 0.0941, "Hall_mobility_for_each_nm_of_path_cm2_V_s": 5.31}}, "by_band_in_r²SCAN_for_equal_paths": {"about": "The bands near the Fermi level, upwards in energy, but for those with next to no part. Two that a screw axis sticks together on a face of the zone count as one.", "bands": [{"percent_of_the_conductivity": 2.0, "part_of_the_mean_Hall_coefficient_1e-10_m3_C": 2.52}, {"percent_of_the_conductivity": 25.3, "part_of_the_mean_Hall_coefficient_1e-10_m3_C": 13.4}, {"percent_of_the_conductivity": 65.4, "part_of_the_mean_Hall_coefficient_1e-10_m3_C": 1.07}, {"percent_of_the_conductivity": 7.4, "part_of_the_mean_Hall_coefficient_1e-10_m3_C": -6.65}, {"percent_of_the_conductivity": 0.0, "part_of_the_mean_Hall_coefficient_1e-10_m3_C": -0.023}]}, "magnetoresistance": {"about": "The rise of the resistivity in a field, in % and to no finer than 0.001, for equal paths. It depends only on the field times the path. A mean is over fields and currents along x, y and z. These values have no lab check.", "transverse_mean": {"r²SCAN": {"100 T nm": 10.0, "1000 T nm": 130.0}, "PBEsol": {"100 T nm": 9.4, "1000 T nm": 130.0}, "LAK": {"100 T nm": 11.0, "1000 T nm": 130.0}, "HSE06": {"100 T nm": 10.0, "1000 T nm": 140.0}, "r²SCAN with spin–orbit coupling": {"100 T nm": 9.0, "1000 T nm": 130.0}}, "longitudinal_mean": {"r²SCAN": {"100 T nm": 6.7, "1000 T nm": 61.0}, "PBEsol": {"100 T nm": 6.5, "1000 T nm": 60.0}, "LAK": {"100 T nm": 7.2, "1000 T nm": 61.0}, "HSE06": {"100 T nm": 6.9, "1000 T nm": 60.0}, "r²SCAN with spin–orbit coupling": {"100 T nm": 5.8, "1000 T nm": 59.0}}}, "Fermi_surface": {"r²SCAN": {"rho_lambda_1e-16_ohm_m2": 25.7, "mean_speed_1e5_m_s": 5.72, "ballistic_conductance_1e15_S_m2": {"(001)": 0.297, "(110)": 0.286, "(111)": 0.291}}, "PBEsol": {"rho_lambda_1e-16_ohm_m2": 25.2, "mean_speed_1e5_m_s": 5.32, "ballistic_conductance_1e15_S_m2": {"(001)": 0.303, "(110)": 0.293, "(111)": 0.297}}, "LAK": {"rho_lambda_1e-16_ohm_m2": 24.9, "mean_speed_1e5_m_s": 5.89, "ballistic_conductance_1e15_S_m2": {"(001)": 0.306, "(110)": 0.297, "(111)": 0.3}}, "HSE06": {"rho_lambda_1e-16_ohm_m2": 25.4, "mean_speed_1e5_m_s": 6.54, "ballistic_conductance_1e15_S_m2": {"(001)": 0.3, "(110)": 0.29, "(111)": 0.295}}, "r²SCAN with spin–orbit coupling": {"rho_lambda_1e-16_ohm_m2": 26.9, "mean_speed_1e5_m_s": 5.52, "ballistic_conductance_1e15_S_m2": {"(001)": 0.285, "(110)": 0.275, "(111)": 0.278}}}, "at_0_K": {"Hall_coefficient_1e-10_m3_C": {"r²SCAN": {"equal_mean_free_paths": 25.1, "equal_relaxation_times": 6.05}}, "largest_change_of_a_component_with_finer_meshes_and_sheets_in_r²SCAN": {"equal_mean_free_paths": {"1e-10_m3_C": 0.014, "percent_of_the_largest_component": 0.1}, "equal_relaxation_times": {"1e-10_m3_C": 0.028, "percent_of_the_largest_component": 0.5}}}, "copper_calculated_likewise": {"Hall_coefficient_at_295_K_1e-10_m3_C": {"with_the_phonons'_scattering": {"r²SCAN": -0.399, "PBEsol": -0.389, "RPBE": -0.477}, "equal_mean_free_paths": {"r²SCAN": -0.357, "PBEsol": -0.358, "LAK": -0.35, "HSE06": -0.375}, "equal_relaxation_times": {"r²SCAN": -0.452, "PBEsol": -0.453, "LAK": -0.444, "HSE06": -0.472}}, "transverse_magnetoresistance_at_100_T_nm_percent": {"r²SCAN": 0.027, "PBEsol": 0.027, "LAK": 0.027, "HSE06": 0.028}}, "structure_in_r²SCAN": {"conventional_cell": {"lengths_A": [9.7833, 9.7833, 9.7833], "angles_deg": [90.0, 90.0, 90.0]}, "primitive_vectors_A": [[-4.8917, 4.8917, 4.8917], [4.8917, -4.8917, 4.8917], [4.8917, 4.8917, -4.8917]], "fractional_sites": [["Ca", 0.0, 0.2554, 0.2554], ["Ca", 0.0, 0.7446, 0.7446], ["Ca", 0.2554, 0.0, 0.2554], ["Ca", 0.7446, 0.0, 0.7446], ["Ca", 0.2554, 0.2554, 0.0], ["Ca", 0.7446, 0.7446, 0.0], ["Ag", 0.5, 0.5, 0.5], ["Ag", 0.0, 0.0, 0.5], ["Ag", 0.0, 0.5, 0.0], ["Ag", 0.5, 0.0, 0.0], ["Ag", 0.6932, 0.3466, 0.3466], ["Ag", 0.0, 0.3466, 0.6534], ["Ag", 0.0, 0.6534, 0.3466], ["Ag", 0.3068, 0.6534, 0.6534], ["Ag", 0.3466, 0.6932, 0.3466], ["Ag", 0.6534, 0.0, 0.3466], ["Ag", 0.3466, 0.0, 0.6534], ["Ag", 0.6534, 0.3068, 0.6534], ["Ag", 0.3466, 0.3466, 0.6932], ["Ag", 0.3466, 0.6534, 0.0], ["Ag", 0.6534, 0.3466, 0.0], ["Ag", 0.6534, 0.6534, 0.3068], ["N", 0.0, 0.0, 0.0]]}, "notes_on_the_results": {"doubts": ["The mean Hall coefficient's sign depends on the scattering: r²SCAN's for equal paths is the opposite of that for equal times, and so may be wrong.", "In r²SCAN with spin–orbit coupling the run for a better Hall tensor at 295 K gave no value, so it's that of the program's orbits, and may be 10% off or much more.", "In r²SCAN and HSE06 the Hall tensor's terms change sharply with energy, which our row of energies may not resolve, so at 295 K it may be 10% off or more."]}, "run_times": ["r²SCAN relaxation of the crystal, with a search for lower electronic states, in our DFT code (23 atoms): 213 s on 32 vCPUs (AMD EPYC 9755).", "r²SCAN Fermi sheets at 295 K, with their orbits in a magnetic field, in our DFT code, in which at least one calculation stopped for want of memory, 2 runs: 260 to 271 s each on 16 vCPUs (Intel Xeon).", "r²SCAN Fermi sheets at 295 K, with their orbits in a magnetic field, in our DFT code (23 atoms): 303 s on 32 vCPUs (Intel Xeon).", "r²SCAN Fermi sheets at 0 K, with their orbits in a magnetic field, in our DFT code (23 atoms): 212 s on 16 vCPUs (Intel Xeon).", "PBEsol Fermi sheets at 295 K, with their orbits in a magnetic field, in our DFT code, in which at least one calculation stopped for want of memory, 2 runs: 146 to 163 s each on 16 vCPUs (Intel Xeon).", "PBEsol Fermi sheets at 295 K, with their orbits in a magnetic field, in our DFT code (23 atoms): 224 s on 32 vCPUs (Intel Xeon).", "LAK Fermi sheets at 295 K, with their orbits in a magnetic field, in our DFT code, in which at least one calculation stopped for want of memory, 2 runs: 376 to 385 s each on 16 vCPUs (Intel Xeon).", "LAK Fermi sheets at 295 K, with their orbits in a magnetic field, in our DFT code (23 atoms): 243 s on 32 vCPUs (Intel Xeon).", "HSE06 Fermi sheets at 295 K, with their orbits in a magnetic field, in our DFT code, in which at least one calculation stopped for want of memory, 2 runs: 247 to 296 s each on 16 vCPUs (AMD EPYC).", "HSE06 Fermi sheets at 295 K, with their orbits in a magnetic field, in our DFT code (23 atoms): 286 s on 32 vCPUs (Intel Xeon).", "r²SCAN with spin–orbit coupling Fermi sheets at 295 K, with their orbits in a magnetic field, in our DFT code, in which at least one calculation stopped for want of memory, 2 runs: 379 to 527 s each on 16 vCPUs (AMD EPYC, Intel Xeon).", "r²SCAN with spin–orbit coupling Fermi sheets at 295 K, with their orbits in a magnetic field, in our DFT code (23 atoms): 299 s on 32 vCPUs (Intel Xeon).", "r²SCAN Fermi sheets at 0 K, with their orbits in a magnetic field, in our DFT code, in which at least one calculation stopped for want of memory: 159 s on 16 vCPUs (AMD EPYC).", "r²SCAN Fermi sheets at 0 K, with their orbits in a magnetic field, in our DFT code (23 atoms): 155 s on 32 vCPUs (Intel Xeon).", "r²SCAN Fermi sheets at 295 K, for the sum over their triangles, in our DFT code, in which at least one calculation stopped for want of memory: 130 s on 16 vCPUs (AMD EPYC).", "r²SCAN Fermi sheets at 295 K, for the sum over their triangles, in our DFT code, in which at least one calculation stopped for want of memory: 239 s on 32 vCPUs (AMD EPYC).", "r²SCAN Fermi sheets at 295 K, for the sum over their triangles, in our DFT code (23 atoms): 2,356 s on 32 vCPUs (AMD EPYC).", "PBEsol Fermi sheets at 295 K, for the sum over their triangles, in our DFT code, in which at least one calculation stopped for want of memory: 123 s on 16 vCPUs (AMD EPYC).", "PBEsol Fermi sheets at 295 K, for the sum over their triangles, in our DFT code, in which at least one calculation stopped for want of memory: 568 s on 32 vCPUs (Intel Xeon).", "PBEsol Fermi sheets at 295 K, for the sum over their triangles, in our DFT code (23 atoms): 2,387 s on 32 vCPUs (AMD EPYC).", "LAK Fermi sheets at 295 K, for the sum over their triangles, in our DFT code, in which at least one calculation stopped for want of memory, 2 runs: 97 to 264 s each on 16 vCPUs (AMD EPYC, Intel Xeon).", "LAK Fermi sheets at 295 K, for the sum over their triangles, in our DFT code, in which at least one calculation stopped for want of memory, 2 runs: 190 to 712 s each on 32 vCPUs (AMD EPYC, Intel Xeon).", "LAK Fermi sheets at 295 K, for the sum over their triangles, in our DFT code, 2 runs (23 atoms): 2,053 to 9,302 s each on 32 vCPUs (AMD EPYC, Intel Xeon).", "HSE06 Fermi sheets at 295 K, for the sum over their triangles, in our DFT code, in which at least one calculation stopped for want of memory: 535 s on 16 vCPUs (Intel Xeon).", "HSE06 Fermi sheets at 295 K, for the sum over their triangles, in our DFT code, in which at least one calculation stopped for want of memory: 340 s on 32 vCPUs (Intel Xeon).", "HSE06 Fermi sheets at 295 K, for the sum over their triangles, in our DFT code (23 atoms): 4,054 s on 32 vCPUs (AMD EPYC).", "r²SCAN with spin–orbit coupling Fermi sheets at 295 K, for the sum over their triangles, in our DFT code, in which at least one calculation stopped for want of memory: 711 s on 16 vCPUs (Intel Xeon).", "r²SCAN with spin–orbit coupling Fermi sheets at 295 K, for the sum over their triangles, in our DFT code, in which at least one calculation stopped for want of memory, 2 runs: 305 to 316 s each on 32 vCPUs (AMD EPYC)."]}